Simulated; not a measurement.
{"title": "Dissociative adsorption, on bare Au(111): H₂O dissociates at a bond to H", "sort": "dissociative adsorption", "process": "Steps of this sort occur in chemical vapour and atomic layer deposition. These molecules and this surface are one of many combinations that were calculated for comparison, and need not be a working process.", "equation": "H₂O → OH* + H*", "notation": "A star marks what is bound to the surface.", "surface": "bare Au(111)", "molecules": ["H₂O, water"], "series": [{"series": "on several surfaces: H₂O dissociates at a bond to H", "what_changes": "the surface", "here": "bare Au(111)"}, {"series": "on bare Au(111): HY dissociates at a bond to H", "what_changes": "the molecule HY", "here": "H₂O"}], "method": {"slab": "The slab was cut from the bulk crystal, with 4 atomic layers. The lowest 2 are held at the bulk's places. The cell has r²SCAN+rVV10's own lattice constants. The slab lacks the real face's herringbone reconstruction. For this record DFT relaxed all but the 32 held atoms of the slab's 64 (Au₆₄), in a periodic cell of 11.60 by 11.60 Å at 120° (1.16 nm²) that is 25 Å high.", "dft": "Plane-wave PAW DFT in our DFT code, with a cutoff of 540 eV (around which the plane waves fade out), a 4×4 mesh of k-points shifted from Γ by 0.5 and 0.5 of a step, Gaussian smearing of 0.2 eV and a dipole correction. Each gas is one molecule in a box, at the same cutoff. Structures were converged on r²SCAN+rVV10's own forces, to 0.03 eV/Å unless a doubt says otherwise, by our optimiser, in which a learned potential only chooses the next point. Each energy is then a single point with a search for lower electronic states, magnetic ones included. The values in rev-vdW-DF2 and RPBE are such single points on r²SCAN+rVV10's structures, and not those methods' own minima or saddles. RPBE has no dispersion term, so can put a state that dispersion binds, as it does a large adsorbed molecule, far too high.", "search": "Paths were searched with the potential PET-MAD (PET-MAD-S 1.6, learned from r²SCAN without spin), with D3(BJ) added. From 2 choices of reacting atoms it relaxed 202 poses with the bonds half made, tried to climb from 14 of them to saddles, and drove the bonds from 20 other starts, and found 17 paths, repeats included. The choices were of these sorts: over one Au atom; with the molecule's H brought to an Au atom bonded to nine Au, and its O to an Au atom bonded to nine Au. A second learned potential made 129 further searches for saddles and relaxed 200 poses of the adsorbed gas. The path that is given began as the second potential's proposal. 6 of the lowest paths were then tried in DFT. The record gives one that runs downhill from the gas if there is one, and otherwise the lowest, preferring those without side reactions. Each saddle has a negative curvature in DFT, and was followed down on both sides. A lower path, or another reaction altogether, may exist. Any barrier between the gas and the path's start wasn't searched for in DFT.", "zero_point_terms": "They are harmonic, from the vibrations of 4 atoms at and around the reacting bonds, with all the others held. Each is for r²SCAN+rVV10's own states, and needn't suit a method whose value is between others.", "warnings": "The optimiser's points go through the program's interface for dynamics, which can warn of a trajectory's energy whenever the search jumps to an unrelated structure. A real change of electronic state at a given structure shows against its single point, and is then listed as a doubt."}, "known_errors": ["This sort of step missed our check against measurements. Against 10 barriers from the gas to the dissociation of H₂, CH₄ and NH₃ on elemental metals, derived from experiments, r²SCAN+rVV10 was off by 0.34 eV on average (55% of their mean size), and too low in 9. Of 24 differences over 0.3 eV between those cases, r²SCAN+rVV10 had the right sign in 24, and was off by 0.26 eV (35%) on average. Most of the references are for a rigid face, where ours relaxes. That of H₂ on Ru is on the way in from the gas, where ours is a later saddle. No precursor was checked.", "In 97 random steps of this kind, searched with one potential, a second search with twice the tries found a path more than 0.1 eV lower, or one with no barrier, in 16, where barriers averaged 0.9 eV. Three slower ones hadn't ended, and neither search can find a mechanism that wasn't among its routes.", "On our structures, mostly of non-metals, VASP's single points repeated 133 of r²SCAN+rVV10's barriers to 0.008 eV on average (1% of their mean size), and 159 reaction energies to 0.012 eV (1%). A finer k-mesh moved such values by under 0.01 eV on average (under 1%), and by 0.17 eV at most.", "Energies are electronic ones, extrapolated to no smearing, with no zero-point, thermal or entropy terms and no spin–orbit coupling. They hold for this slab and coverage, and the slab's size wasn't varied for this case."], "reacting_bonds": {"site_and_mechanism": "over one Au atom (as the search began, since a pair that it drew together doesn't meet on the path)", "bonds_to_break": ["H66–O65"], "pairs_that_the_search_drew_together": ["H66–Au64", "O65–Au64"]}, "outcome": "One saddle was found on the path.", "values": [{"quantity": "barrier", "definition": "The energy of the saddle less that of the path's start.", "eV": {"r²SCAN+rVV10": 1.77, "rev-vdW-DF2": 1.79, "RPBE": 2.15}, "agreement": "The slab's 2 methods with dispersion span 0.02 eV, or 1% of r²SCAN+rVV10's value.", "zero_point_term_to_add_eV": {"r²SCAN+rVV10": -0.15}}, {"quantity": "saddle's energy from the gas", "definition": "The energy of the saddle less that of the reactants apart. It's negative where the saddle lies below the gas's level.", "eV": {"r²SCAN+rVV10": 1.44, "rev-vdW-DF2": 1.57, "RPBE": 2.25}, "agreement": "The slab's 2 methods with dispersion agree on the sign, and span 0.13 eV, or 9% of r²SCAN+rVV10's value. RPBE, without dispersion, has the same sign as r²SCAN+rVV10.", "zero_point_term_to_add_eV": {"r²SCAN+rVV10": -0.1}}, {"quantity": "reverse barrier", "definition": "The energy of the saddle less that of the path's end.", "eV": {"r²SCAN+rVV10": 0.19, "rev-vdW-DF2": 0.14, "RPBE": 0.19}, "agreement": "The slab's 2 methods with dispersion span 0.05 eV, or 26% of r²SCAN+rVV10's value.", "zero_point_term_to_add_eV": {"r²SCAN+rVV10": -0.03}}, {"quantity": "largest rise", "definition": "Each method's own largest rise from one state to a later one, between the reactants and the products, among the states that it calculated. In r²SCAN+rVV10 it's from the path's start to the saddle.", "eV": {"r²SCAN+rVV10": 1.77, "rev-vdW-DF2": 1.79, "RPBE": 2.25}, "agreement": "The slab's 2 methods with dispersion span 0.02 eV, or 1% of r²SCAN+rVV10's value.", "zero_point_term_to_add_eV": {"r²SCAN+rVV10": -0.15}}, {"quantity": "adsorption energy", "definition": "The energy of the path's start less that of the reactants apart. It's negative where the gas binds, before it reacts. Only places near the reacting sites were searched.", "eV": {"r²SCAN+rVV10": -0.33, "rev-vdW-DF2": -0.22, "RPBE": 0.09}, "agreement": "The slab's 2 methods with dispersion agree on the sign, and span 0.11 eV, or 33% of r²SCAN+rVV10's value. RPBE, without dispersion, has the opposite sign to r²SCAN+rVV10.", "zero_point_term_to_add_eV": {"r²SCAN+rVV10": 0.05}}, {"quantity": "reaction energy", "definition": "The energy of the path's end less that of the reactants apart. It's negative where the step releases energy. The product is the minimum in which this path ends, and may not be the lowest.", "eV": {"r²SCAN+rVV10": 1.25, "rev-vdW-DF2": 1.43, "RPBE": 2.06}, "agreement": "The slab's 2 methods with dispersion agree on the sign, and span 0.18 eV, or 14% of r²SCAN+rVV10's value. RPBE, without dispersion, has the same sign as r²SCAN+rVV10.", "zero_point_term_to_add_eV": {"r²SCAN+rVV10": -0.07}}, {"quantity": "reaction energy to the lowest product found", "definition": "The same equation's energy, to the lowest product of a separate search over sites and conformers, which a learned potential proposed and DFT relaxed. No path to that product was calculated. This case's series take this value. Its route or site, before it relaxed: with the molecule's H brought to an Au atom bonded to nine Au, and its O to an Au atom bonded to nine Au. In it Au63 is bonded to O65, Au62, Au58, Au46, Au47, Au51, Au35 and Au59; O65 is bonded to H67, Au63, Au52 and Au64; H66 is bonded to Au60, Au59 and Au64.", "eV": {"r²SCAN+rVV10": 0.98, "rev-vdW-DF2": 1.27, "RPBE": 2.02}, "agreement": "The slab's 2 methods with dispersion agree on the sign, and span 0.29 eV, or 30% of r²SCAN+rVV10's value. RPBE, without dispersion, has the same sign as r²SCAN+rVV10."}], "rate_constants": {"about": "log₁₀ of rates in s⁻¹ over one saddle at one site, by harmonic transition-state theory. Each takes its method's energies, and r²SCAN+rVV10's quantum vibrations of the atoms that the zero-point terms cover, with those under 50 cm⁻¹ raised to that. The spread is that of the methods with dispersion. It isn't the whole error, since tunnelling, other paths, anharmonic motion and the other atoms' entropy are left out. None is given where a barrier is too low for the theory, or from a molecule that the method binds by under 3kT. They haven't been checked against measurements, and aren't rates of growth or etching.", "tables": [{"of": "From the gas over the saddle. It's for a free site and an ideal gas at 1 Torr, and holds while adsorbed molecules mostly desorb again. None is given where they would mostly fill the site.", "rates": [{"celsius": 100, "log10_per_second": {"r²SCAN+rVV10": -15.7, "rev-vdW-DF2": -17.5, "RPBE": -26.6}, "spread_in_decades": 1.8}, {"celsius": 200, "log10_per_second": {"r²SCAN+rVV10": -11.9, "rev-vdW-DF2": -13.3, "RPBE": -20.5}, "spread_in_decades": 1.4}, {"celsius": 300, "log10_per_second": {"r²SCAN+rVV10": -9.4, "rev-vdW-DF2": -10.5, "RPBE": -16.5}, "spread_in_decades": 1.1}, {"celsius": 400, "log10_per_second": {"r²SCAN+rVV10": -7.6, "rev-vdW-DF2": -8.6, "RPBE": -13.6}, "spread_in_decades": 1.0}]}, {"of": "From the path's start over the saddle. The molecule can desorb instead, so this doesn't rank gases by how readily they react.", "rates": [{"celsius": 100, "log10_per_second": {"r²SCAN+rVV10": -10.7, "rev-vdW-DF2": -11.0, "RPBE": null}, "spread_in_decades": 0.3}, {"celsius": 200, "log10_per_second": {"r²SCAN+rVV10": -6.1, "rev-vdW-DF2": -6.4, "RPBE": null}, "spread_in_decades": 0.3}, {"celsius": 300, "log10_per_second": {"r²SCAN+rVV10": -3.2, "rev-vdW-DF2": -3.4, "RPBE": null}, "spread_in_decades": 0.2}, {"celsius": 400, "log10_per_second": {"r²SCAN+rVV10": -1.1, "rev-vdW-DF2": null, "RPBE": null}}]}, {"of": "Backwards from the path's end over the saddle.", "rates": [{"celsius": 100, "log10_per_second": {"r²SCAN+rVV10": 10.2, "rev-vdW-DF2": 10.9, "RPBE": 10.2}, "spread_in_decades": 0.7}, {"celsius": 200, "log10_per_second": {"r²SCAN+rVV10": 10.7, "rev-vdW-DF2": 11.3, "RPBE": 10.7}, "spread_in_decades": 0.6}, {"celsius": 300, "log10_per_second": {"r²SCAN+rVV10": 11.0, "rev-vdW-DF2": 11.5, "RPBE": 11.0}, "spread_in_decades": 0.5}, {"celsius": 400, "log10_per_second": {"r²SCAN+rVV10": 11.3, "rev-vdW-DF2": 11.6, "RPBE": 11.3}, "spread_in_decades": 0.3}]}]}, "states": {"about": "All of these are r²SCAN+rVV10's, unless a key names another method. An atom's number is its place in the cell, and a bonded neighbour is any atom within about 1.3 times the sum of the covalent radii, which at a saddle can be a mere contact. Energies count from the surface before the step, with any arriving gas far away. An imaginary wavenumber is from DFT's curvature along a direction that the optimiser's model gave, so its size is a lower limit. Stiff vibrations are the harmonic ones above 1300 cm⁻¹, of the atoms around the reacting bonds alone. Where a molecule has no bound empty level, its LUMO is a state of its box. A d band's centre is taken from 10 eV below the Fermi level to 5 eV above. The dipole is the whole cell's, and is positive where its positive end is on top.", "in_order": [{"state": "the surface before the step", "is": "a minimum", "bonded_neighbours_Å": {"Au64": "9 Au at 2.90 to 2.92"}, "bader_charges_e": {"Au64": -0.03}, "work_function_eV": 5.26, "d_band_centres_from_the_fermi_level_eV": {"Au64": -3.67}, "dipole_e_Å": -0.01}, {"state": "the arriving gas", "is": "a molecule of H₂O", "lengths_Å": {"H66–O65": 0.96}, "stiff_vibrations_per_cm": [1642, 3811, 3913], "bonded_neighbours_Å": {"O65": "H66 0.96, H67 0.96", "H66": "O65 0.96"}, "bader_charges_e": {"O65": -1.13, "H66": 0.57}, "homo_lumo_gap_eV": {"r²SCAN+rVV10": 7.22}}, {"state": "the path's start", "is": "a minimum", "energy_eV": -0.33, "lengths_Å": {"H66–O65": 0.97, "H66–Au64": 2.88, "O65–Au64": 2.63}, "stiff_vibrations_per_cm": [1620, 3727, 3832], "bonded_neighbours_Å": {"Au64": "9 Au at 2.89 to 2.93", "O65": "H67 0.96, H66 0.97", "H66": "O65 0.97"}, "bader_charges_e": {"Au64": 0.06, "O65": -1.13, "H66": 0.58, "sum over the atoms from the gas": 0.04}, "work_function_eV": 5.03, "dipole_e_Å": 0.14}, {"state": "the saddle", "is": "a saddle", "energy_eV": 1.44, "lengths_Å": {"H66–O65": 1.71, "H66–Au64": 2.95, "O65–Au64": 2.28}, "imaginary_wavenumber_per_cm": 578, "stiff_vibrations_per_cm": [1703, 3693], "bonded_neighbours_Å": {"Au64": "O65 2.28, Au48 2.78, Au60 2.78, Au61 2.80, Au49 2.92, Au47 2.93, Au36 2.96, Au59 2.98", "O65": "H67 0.97, Au64 2.28, Au63 2.29", "H66": "Au52 1.62"}, "bader_charges_e": {"Au64": 0.14, "O65": -1.04, "H66": 0.17, "sum over the atoms from the gas": -0.3}, "work_function_eV": 5.08, "dipole_e_Å": 0.1, "other_bonds_since_the_reactants": "Au52–H66 and Au63–O65 formed"}, {"state": "the path's end", "is": "a minimum", "energy_eV": 1.25, "lengths_Å": {"H66–O65": 2.89, "H66–Au64": 3.77, "O65–Au64": 2.22}, "stiff_vibrations_per_cm": [2011, 3737], "bonded_neighbours_Å": {"Au64": "O65 2.22, Au61 2.80, Au48 2.80, Au60 2.81, Au49 2.92, Au47 2.96, Au36 2.98, Au59 3.01", "O65": "H67 0.97, Au64 2.22, Au63 2.23", "H66": "Au52 1.59"}, "bader_charges_e": {"Au64": 0.15, "O65": -1.02, "H66": 0.0, "sum over the atoms from the gas": -0.46}, "work_function_eV": 5.23, "dipole_e_Å": 0.02, "other_bonds_since_the_reactants": "Au52–H66 and Au63–O65 formed"}]}, "structures": {"about": "Positions in Å of the reacting groups and the atoms that hold them, with the vacuum along +z. The slab is periodic in its plane, so two bonded atoms may be printed a cell apart. The minima and saddles are r²SCAN+rVV10's.", "the path's start": "Au52 1.45 4.19 13.10; Au63 0.00 1.67 13.10; Au64 -1.48 4.18 13.09; O65 -1.22 4.41 15.70; H66 -0.27 4.59 15.68; H67 -1.62 5.28 15.82", "the saddle": "Au52 1.61 4.28 13.12; Au63 -0.04 1.49 13.10; Au64 -1.65 4.26 13.10; O65 -0.56 3.05 14.69; H66 0.91 3.90 14.52; H67 -1.08 2.76 15.46", "the path's end": "Au52 1.56 4.25 13.11; Au63 -0.02 1.50 13.15; Au64 -1.64 4.26 13.14; O65 -0.72 2.95 14.68; H66 1.80 4.38 14.68; H67 -1.42 2.54 15.21"}, "run_times": ["search for the step's paths with the learned potential PET-MAD and D3(BJ) (67 atoms): 1,849 s on 16 vCPUs (Intel Xeon).", "first guesses at the step's saddles with the learned potential PET-MAD and D3(BJ) (67 atoms): 201 s on 16 vCPUs (AMD EPYC).", "searches for saddles and their ends with a learned potential, and not DFT, 3 runs (67 atoms): 15 to 202 s each on one shared H100.", "turning groups about their bonds, with no energies: 2 s on 4 vCPUs (AMD EPYC).", "relaxations with a learned potential, and not DFT, 2 runs (67 atoms): 12 to 42 s each on one shared H100.", "checks of the proposed structures with the learned potential PET-MAD and D3(BJ), 2 runs (67 atoms): 21 to 119 s each on 8 vCPUs (Intel Xeon).", "r²SCAN+rVV10 relaxation in our DFT code, with the learned potential PET-MAD choosing the steps, 8 runs (64 to 67 atoms): 126 to 654 s each on 16 vCPUs (AMD EPYC, Intel Xeon).", "r²SCAN+rVV10 single point in our DFT code, with a search for lower electronic states, 11 runs (64 to 67 atoms): 1,088 to 2,289 s each on 16 vCPUs (AMD EPYC 9755, Intel Xeon, Intel Xeon 6975P-C, Intel Xeon Platinum 8488C).", "r²SCAN+rVV10 relaxation of a molecule in our DFT code, with the learned potential PET-MAD choosing the steps (3 atoms): 12 s on 8 vCPUs (AMD EPYC).", "r²SCAN+rVV10 single point of a molecule in our DFT code, with a search for lower electronic states (3 atoms): 15 s on 8 vCPUs (AMD EPYC).", "r²SCAN+rVV10 search for saddles and their ends in our DFT code, with the learned potential PET-MAD choosing the steps (67 atoms): 4,912 s on 16 vCPUs (AMD EPYC).", "search for the lowest product with the learned potential PET-MAD and D3(BJ) (67 atoms): 372 s on 16 vCPUs (AMD EPYC).", "rev-vdW-DF2 single point in our DFT code, with a search for lower electronic states, 2 runs (64 to 67 atoms): 460 to 566 s each on 16 vCPUs (AMD EPYC).", "RPBE single point in our DFT code, with a search for lower electronic states, 2 runs (64 to 67 atoms): 372 to 724 s each on 16 vCPUs (AMD EPYC, Intel Xeon).", "rev-vdW-DF2 single point of a molecule in our DFT code, with a search for lower electronic states (3 atoms): 11 s on 8 vCPUs (AMD EPYC).", "RPBE single point of a molecule in our DFT code, with a search for lower electronic states (3 atoms): 6 s on 8 vCPUs (AMD EPYC).", "rev-vdW-DF2 single points on 3 structures in our DFT code, with a search for lower electronic states (67 atoms): 1,439 s on 16 vCPUs (AMD EPYC).", "RPBE single points on 3 structures in our DFT code, with a search for lower electronic states (67 atoms): 1,807 s on 16 vCPUs (Intel Xeon).", "r²SCAN+rVV10 force constants by finite differences in our DFT code, 4 runs (64 to 67 atoms): 402 to 2,100 s each on 16 vCPUs (AMD EPYC, AMD EPYC 9755).", "r²SCAN+rVV10 force constants by finite differences in our DFT code (3 atoms): 35 s on 8 vCPUs (AMD EPYC)."]}